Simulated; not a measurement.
{"material": "amorphous SiO₂/largely crystalline HfO₂ with an oxide layer of 50% Ge and 50% Ra", "family": "dipole layers between amorphous silica and largely crystalline hafnia", "design": {"dopant": "Ra", "codopant": "Ge", "share": 50}, "added_cations_1e14_per_cm2": {"Ge": 3.63, "Ra": 3.63}, "method": "Learned potentials made this structure. NEP89 quenched the two films, and PET-MAD relaxed them, and then, with every mass set to 25 u, melted the middle of the stack at 5000 K, held it at 3200 K for 4.5 ps, cooled it to 1400 K in 9 ps and then to 100 K, and relaxed it. r²SCAN at 500 eV (PAW, Γ point, dipole correction) then relaxed it for up to 12 steps, towards 0.12 eV/Å. Atoms tagged 0 stayed where the potentials put them, and those tagged 2 moved as one body. The undoped stacks' and crystalline oxides' values were calculated beforehand in the DFT code, with the same PAW files. A threshold shift is the vacuum step of a blank, which is the same stack with a layer of HfO₂, less this stack's.", "check_against_measurements": "This method missed its check: for six elements, differences between mean shifts were 0.32 V off, where 0.25 was allowed and predicting no change gives 0.44. That supports a large change's direction, and not its size. The other quantities are unchecked. No measured shift was compared for Ge. No measured shift was compared for Ra.", "limits": "There is no silicon channel, gate metal or fixed charge, and the layer was put at the interface by hand. The potentials have no explicit long-range electrostatics. PET-MAD's energies favour large dipoles more than r²SCAN's do, so it probably exaggerates differences between layers. The slab's free faces can set its gap. The melt's height is fixed by an assumed volume for each oxide, which the added thickness mostly repeats.", "note": "This is one small glass. Its step scatters from glass to glass by 0.6 to 1.2 V, depending on the layer, so only the mean of many is a prediction. A state's shares are as the DFT code divides it among the atoms, and another division would give other shares.", "zero_of_the_shifts": "The blank only adds HfO₂ to HfO₂, which should shift nothing, yet its vacuum step lies 0.26 ± 0.05 V from that of the stack with no layer, for an unknown cause. So the zero of these shifts is unsure by about that much, and those from the blank were mostly more negative than the measured ones.", "threshold_shift_of_all_cells_V": {"mean": -0.895, "standard_error": 0.082, "cells": 118, "mean_from_the_stack_with_no_layer": -0.644}, "r2SCAN": {"vacuum_step_hafnia_less_silica_eV": -0.878, "slab_gap_eV": 3.889, "highest_filled_state_shares": {"O": 0.95, "Si": 0.0, "Hf": 0.04, "Ra": 0.0, "Ge": 0.0}, "lowest_empty_state_shares": {"O": 0.62, "Si": 0.03, "Hf": 0.1, "Ra": 0.1, "Ge": 0.15}, "threshold_shift_V": -0.352, "largest_force_left_eV_per_angstrom": 0.128, "dopants": {"Ge": {"effective_coordination_number": 3.9, "oxygen_bond_angstrom": 1.759, "share_of_its_oxygens_on_Si": 0.27, "share_of_its_oxygens_on_Hf": 0.47}, "Ra": {"effective_coordination_number": 5.07, "oxygen_bond_angstrom": 2.757, "share_of_its_oxygens_on_Si": 0.22, "share_of_its_oxygens_on_Hf": 0.61}}, "Si_O_Si_bridges": 45, "oxygens_on_one_Si": 6, "O_O_bonds": 0}, "structure_from_the_learned_potentials": {"cell_angstrom": [10.5, 10.5, 30.0], "elements": "O Si O O Si Si O O O O O Si O Si O Si O O Si O O O O Si Si O Si O Si O Si O O O Si Si O O Si O O O Si O Si O Si Si Si O O O Si Si O O O Si O O O O O O O Si O O O O O O O O O Hf Hf O O O O O O O O Hf O O O O O O O Hf O O O O O O Hf Hf O O O O Hf O Hf Hf O O O Hf Hf O O O O Hf O O O Hf O Hf O O O Hf Hf Hf O Hf O Hf O Hf Hf Hf Hf O O Hf Ra Ge Ge Ra O Ra Ge O O O O O Ge Ra O O O O O O", "tags": "10000011001001100010110110111100101010111001000100110000111000100000101021221112222212211222121221111221111112211112122111212222222222111122111111111111111111111111", "positions_angstrom": [[8.673, 9.422, 9.829], [5.124, 1.172, 6.413], [5.323, 3.706, 8.751], [8.865, 1.651, 6.116], [7.66, 2.62, 6.635], [10.136, 1.412, 7.086], [9.381, 1.233, 13.622], [3.915, 0.457, 10.426], [8.237, 4.099, 6.383], [4.528, 6.225, 8.757], [10.189, 9.263, 12.02], [8.641, 9.618, 8.243], [7.549, 8.554, 5.392], [3.245, 1.239, 13.15], [2.983, 2.644, 12.332], [0.167, 6.698, 8.777], [8.772, 8.165, 7.541], [3.753, 8.69, 9.218], [2.939, 10.002, 9.574], [9.89, 0.076, 7.965], [9.96, 4.438, 10.362], [4.771, 0.794, 12.733], [0.75, 8.021, 7.981], [9.274, 8.426, 10.943], [1.31, 9.429, 12.083], [2.434, 0.303, 8.277], [6.432, 8.269, 11.439], [7.996, 7.875, 11.753], [2.347, 3.535, 11.129], [3.357, 4.276, 10.156], [5.025, 7.752, 8.802], [9.002, 6.321, 5.573], [6.071, 1.844, 10.492], [10.246, 2.674, 8.115], [9.013, 2.27, 12.375], [6.013, 2.256, 8.948], [9.795, 3.644, 12.81], [3.163, 4.462, 7.354], [10.288, 2.907, 9.769], [1.533, 4.697, 11.943], [6.372, 9.915, 11.306], [3.552, 1.296, 6.033], [1.809, 5.321, 7.052], [2.004, 0.226, 12.757], [9.44, 5.14, 6.601], [1.423, 5.681, 8.605], [2.34, 0.419, 6.667], [10.416, 4.847, 11.897], [8.935, 7.883, 5.933], [7.305, 10.165, 7.519], [1.752, 9.46, 10.536], [7.409, 2.377, 12.801], [4.047, 4.688, 8.746], [1.264, 8.144, 6.432], [5.156, 1.198, 8.051], [0.493, 4.634, 6.331], [6.184, 7.792, 9.902], [5.324, 0.606, 11.212], [9.345, 1.982, 10.797], [9.471, 5.82, 8.079], [0.996, 1.225, 6.262], [10.416, 8.448, 5.528], [10.072, 6.237, 12.656], [2.024, 6.709, 6.185], [6.22, 2.295, 5.923], [6.49, 9.203, 6.47], [7.465, 2.416, 8.239], [5.609, 8.139, 7.326], [10.176, 7.261, 10.211], [2.268, 9.375, 6.145], [1.323, 2.622, 10.252], [5.518, 10.246, 5.736], [4.44, 5.046, 24.558], [3.043, 1.531, 20.83], [6.924, 10.295, 22.791], [8.399, 3.296, 24.178], [9.347, 6.821, 20.349], [3.023, 8.409, 20.462], [3.326, 6.026, 18.758], [1.675, 3.292, 22.792], [4.442, 8.544, 24.555], [6.922, 3.296, 22.795], [9.647, 3.304, 22.59], [4.443, 1.545, 24.555], [1.549, 4.952, 17.267], [5.81, 5.046, 23.085], [4.4, 10.297, 22.598], [5.535, 10.362, 19.001], [10.458, 2.03, 16.558], [1.675, 6.792, 22.794], [2.0, 1.54, 24.605], [9.694, 1.547, 24.544], [4.631, 6.679, 16.062], [0.561, 5.043, 23.077], [8.03, 10.306, 18.822], [7.254, 8.546, 24.606], [1.999, 5.04, 24.607], [0.306, 1.442, 20.954], [0.362, 6.85, 18.781], [5.555, 1.521, 20.972], [1.607, 1.568, 19.418], [0.564, 8.541, 23.075], [4.396, 6.798, 22.6], [5.523, 5.095, 20.858], [2.804, 3.185, 18.968], [0.23, 10.325, 18.88], [6.758, 1.516, 19.314], [2.983, 4.994, 20.87], [6.831, 8.691, 19.344], [0.565, 1.542, 23.074], [7.255, 1.544, 24.605], [5.55, 3.053, 18.911], [5.54, 8.509, 20.959], [9.398, 10.323, 20.497], [4.258, 3.312, 20.481], [2.0, 8.543, 24.606], [2.275, 8.039, 17.309], [6.924, 6.795, 22.796], [1.677, 10.293, 22.789], [1.641, 4.858, 19.335], [9.338, 4.853, 16.693], [10.145, 7.759, 15.243], [9.693, 5.048, 24.551], [9.337, 3.406, 20.464], [9.695, 8.544, 24.546], [8.4, 6.794, 24.179], [4.395, 3.301, 22.6], [9.647, 6.796, 22.59], [7.253, 5.045, 24.608], [3.145, 3.291, 24.184], [8.401, 10.294, 24.176], [5.812, 1.545, 23.084], [9.65, 10.296, 22.59], [3.147, 10.291, 24.181], [0.281, 8.567, 20.833], [0.281, 6.262, 16.718], [8.116, 7.305, 18.62], [4.276, 6.665, 20.536], [3.147, 6.791, 24.184], [5.813, 8.546, 23.083], [4.134, 10.279, 20.483], [8.322, 5.075, 20.166], [0.252, 5.13, 20.895], [1.534, 8.728, 19.177], [6.667, 5.19, 17.781], [9.14, 3.083, 16.893], [7.7, 1.556, 14.365], [1.826, 3.325, 15.218], [8.259, 2.824, 18.402], [9.413, 10.057, 16.363], [0.553, 7.093, 13.86], [0.295, 3.257, 19.102], [8.257, 1.617, 20.69], [5.198, 7.536, 18.611], [8.247, 8.591, 20.808], [2.724, 10.408, 18.932], [3.796, 7.122, 17.46], [4.935, 8.994, 14.639], [3.299, 1.342, 14.718], [7.827, 2.726, 15.702], [5.443, 7.792, 12.561], [1.312, 5.931, 14.907], [7.104, 0.087, 14.986], [1.72, 8.169, 13.076]]}, "structure_after_r2SCAN": {"cell_angstrom": [10.5, 10.5, 30.0], "elements": "O Si O O Si Si O O O O O Si O Si O Si O O Si O O O O Si Si O Si O Si O Si O O O Si Si O O Si O O O Si O Si O Si Si Si O O O Si Si O O O Si O O O O O O O Si O O O O O O O O O Hf Hf O O O O O O O O Hf O O O O O O O Hf O O O O O O Hf Hf O O O O Hf O Hf Hf O O O Hf Hf O O O O Hf O O O Hf O Hf O O O Hf Hf Hf O Hf O Hf O Hf Hf Hf Hf O O Hf Ra Ge Ge Ra O Ra Ge O O O O O Ge Ra O O O O O O", "tags": "10000011001001100010110110111100101010111001000100110000111000100000101021221112222212211222121221111221111112211112122111212222222222111122111111111111111111111111", "positions_angstrom": [[8.652, 9.428, 9.827], [5.124, 1.172, 6.413], [5.323, 3.706, 8.751], [8.865, 1.651, 6.116], [7.66, 2.62, 6.635], [10.136, 1.412, 7.086], [9.499, 1.166, 13.464], [3.894, 0.452, 10.439], [8.237, 4.099, 6.383], [4.528, 6.225, 8.757], [10.183, 9.23, 11.998], [8.641, 9.618, 8.243], [7.549, 8.554, 5.392], [3.101, 1.254, 13.169], [2.944, 2.672, 12.346], [0.167, 6.698, 8.777], [8.772, 8.165, 7.541], [3.753, 8.69, 9.218], [2.942, 10.005, 9.562], [9.89, 0.076, 7.965], [9.951, 4.44, 10.31], [4.657, 0.819, 12.764], [0.75, 8.021, 7.981], [9.241, 8.414, 10.94], [1.298, 9.407, 11.988], [2.434, 0.303, 8.277], [6.397, 8.274, 11.452], [7.963, 7.875, 11.745], [2.318, 3.534, 11.12], [3.355, 4.255, 10.148], [5.025, 7.752, 8.802], [9.002, 6.321, 5.573], [6.037, 1.838, 10.497], [10.246, 2.674, 8.115], [9.0, 2.248, 12.319], [6.013, 2.256, 8.948], [9.689, 3.661, 12.733], [3.163, 4.462, 7.354], [10.275, 2.908, 9.76], [1.499, 4.712, 11.879], [6.321, 9.928, 11.378], [3.552, 1.296, 6.033], [1.809, 5.321, 7.052], [1.917, 0.212, 12.711], [9.44, 5.14, 6.601], [1.423, 5.681, 8.605], [2.34, 0.419, 6.667], [10.382, 4.832, 11.864], [8.935, 7.883, 5.933], [7.305, 10.165, 7.519], [1.693, 9.498, 10.44], [7.428, 2.27, 12.858], [4.047, 4.688, 8.746], [1.264, 8.144, 6.432], [5.156, 1.198, 8.051], [0.493, 4.634, 6.331], [6.182, 7.835, 9.894], [5.278, 0.623, 11.264], [9.301, 1.976, 10.73], [9.471, 5.82, 8.079], [0.996, 1.225, 6.262], [10.416, 8.448, 5.528], [10.094, 6.24, 12.613], [2.024, 6.709, 6.185], [6.22, 2.295, 5.923], [6.49, 9.203, 6.47], [7.465, 2.416, 8.239], [5.609, 8.139, 7.326], [10.148, 7.265, 10.191], [2.268, 9.375, 6.145], [1.304, 2.606, 10.248], [5.518, 10.246, 5.736], [4.984, 5.135, 24.256], [3.602, 1.644, 20.514], [7.469, 10.384, 22.488], [8.944, 3.384, 23.875], [9.894, 6.922, 20.061], [3.597, 8.516, 20.169], [3.818, 6.162, 18.532], [2.219, 3.381, 22.489], [4.986, 8.633, 24.252], [7.466, 3.385, 22.492], [10.191, 3.393, 22.288], [4.987, 1.634, 24.253], [1.994, 5.091, 17.057], [6.354, 5.135, 22.782], [4.944, 10.386, 22.295], [6.104, 10.443, 18.701], [11.13, 2.31, 16.322], [2.219, 6.881, 22.491], [2.544, 1.629, 24.303], [10.239, 1.636, 24.241], [4.99, 6.424, 15.82], [1.105, 5.132, 22.774], [8.62, 10.406, 18.529], [7.798, 8.636, 24.304], [2.543, 5.129, 24.304], [0.875, 1.494, 20.653], [0.918, 6.981, 18.507], [6.116, 1.609, 20.671], [2.16, 1.67, 19.104], [1.108, 8.63, 22.772], [4.94, 6.886, 22.297], [6.079, 5.185, 20.536], [3.356, 3.301, 18.638], [0.82, 10.415, 18.547], [7.336, 1.588, 19.012], [3.543, 5.066, 20.604], [7.437, 8.782, 19.008], [1.109, 1.63, 22.771], [7.799, 1.633, 24.302], [6.072, 3.084, 18.582], [6.118, 8.58, 20.641], [9.971, 10.417, 20.166], [4.808, 3.393, 20.161], [2.544, 8.632, 24.303], [2.977, 8.262, 17.01], [7.468, 6.884, 22.493], [2.221, 10.382, 22.486], [2.17, 4.961, 19.092], [9.696, 4.918, 16.478], [10.509, 7.761, 15.103], [10.237, 5.137, 24.248], [9.85, 3.493, 20.183], [10.239, 8.633, 24.244], [8.945, 6.882, 23.876], [4.939, 3.39, 22.298], [10.192, 6.885, 22.287], [7.797, 5.134, 24.306], [3.689, 3.38, 23.882], [8.945, 10.383, 23.873], [6.356, 1.634, 22.781], [10.195, 10.385, 22.287], [3.691, 10.38, 23.879], [0.85, 8.68, 20.541], [0.609, 6.282, 16.508], [8.704, 7.37, 18.336], [4.849, 6.765, 20.247], [3.691, 6.88, 23.882], [6.357, 8.635, 22.781], [4.707, 10.377, 20.167], [8.868, 5.183, 19.935], [0.792, 5.257, 20.626], [2.117, 8.829, 18.876], [7.214, 5.25, 17.581], [9.7, 3.148, 16.67], [7.911, 1.457, 14.389], [3.386, 3.921, 15.312], [8.844, 2.934, 18.22], [10.498, 10.36, 15.779], [0.768, 6.999, 13.693], [0.856, 3.358, 18.899], [8.8, 1.686, 20.439], [5.777, 7.616, 18.264], [8.804, 8.688, 20.513], [3.31, 10.518, 18.644], [4.345, 7.165, 17.204], [5.032, 9.151, 14.606], [3.101, 1.334, 14.736], [8.286, 2.644, 15.651], [5.403, 7.762, 12.544], [1.601, 5.843, 14.673], [7.295, 0.035, 15.05], [1.837, 8.116, 12.841]]}, "run_times": ["melt and quench of 2 cells with the learned potential PET-MAD, 64 runs (164 atoms): 2,034 to 4,594 s each on 4 vCPUs (AMD EPYC, Intel Xeon).", "r²SCAN relaxation, 128 runs (164 atoms): 271 to 3,019 s each on 16 vCPUs (AMD EPYC, Intel Xeon).", "HSE06 single point, 4 runs (164 atoms): 438 to 837 s each on 16 vCPUs (AMD EPYC, Intel Xeon)."]}